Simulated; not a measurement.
{"material": "amorphous Al₀.₅Ge₀.₅O₁.₅N₀.₁₇ on GaN", "family": "amorphous insulators on GaN and silicon carbide", "design": {"channel": "GaN", "host": "Al", "guest": "Ge", "share": 0.5, "nitrogen": 0.1}, "what": "one periodic stack of amorphous Al₀.₅Ge₀.₅O₁.₅N₀.₁₇ and GaN(0001), with two interfaces", "formula": "Al24Ga120Ge24H18N130O78", "method": "Quenched from the melt with the learned potential PET-MAD, and partly relaxed in r²SCAN with the channel's inner planes held. The barriers use this stack's line-up, HSE06 edges for the channel, and dielectric-dependent PBE0 edges for the vibrating glass. The channel is two mirrored halves, whose backs are capped with hydrogen and face each other across a gap.", "check_against_measurements": {"summary": "Barriers for holes were compared with 18 photoemission values from three groups, mostly of simple oxides on GaN. A change of insulator within one group's values was 0.63 eV off, against 1.03 eV for predicting no change, but among the metal oxides alone it was hardly better than predicting no change. Barriers for electrons failed the same check (1.6 eV off, no better than no change), and oxynitrides, the interface's own dipole and the other properties are unchecked.", "properties": {"barrier for holes": {"bar": "missed, with an error in a change of 0.63 eV, where 0.5 was allowed and predicting no change gives 1.03", "least_change_taken_as_resolved": "0.65 eV"}}, "failed": {"barrier for electrons": "an error in a change of 1.63 eV, against a bar of 0.50 and 1.60 for predicting no change"}}, "known_limit": "Against 12 measured cases on GaN and SiC, ten of this method's conduction edges were within about 0.8 eV, as often high as low. MgO's was about 3 eV too low, and that of an oxide of Al and Ti 1.5 eV too high. So a change in the barrier for electrons between insulators was no better than predicting none.", "caveats": ["By our own rule, a cell is partly crystallised if its cations' strongest Bragg peak is over half a perfect crystal's. Glassy ones have 0.15 to 0.4 of it, and some lie between.", "The hybrid's gaps of these glasses can miss those of real films by about 2 eV either way. Silica's is 9.9 eV against a measured 8.9 (Afanas'ev and Stesmans, 2000), and MgO's barriers on GaN are 2.3 eV for holes and 0.1 for electrons, against a measured 1.2 and 2.8 (Supardan and colleagues, 2019)."], "against_photoemission": "This very pair wasn't compared. In the check's Al₂O₃ on GaN, the insulator's conduction edge over the channel's valence edge is 0.13 eV above the median of 3 series of measurements (whose values span 0.8 eV), and the barrier for holes is within 0.1 eV of the median of 2 series of measurements (whose values span 0.8 eV). In the check's Al₀.₆₄Ti₀.₃₆O₁.₆₈ on GaN, the insulator's conduction edge over the channel's valence edge is 1.55 eV above one group's measured value, and the barrier for holes is 0.66 eV above one group's measured value. Nitrogen moves the valence edge, and this design may miss by another amount.", "quench_ps": 13.8, "partly_crystallised": false, "strongest_bragg_peak_of_the_cations": 0.173, "barriers_ev": {"electrons": 1.667, "holes": 1.184}, "r2scan_gap_at_one_k_point_ev": 0.046, "largest_force_left_ev_angstrom": 0.35, "structure_from_learned_potential": {"lattice_angstrom": [[9.567, 5.524, 0.0], [-9.567, 5.524, 0.0], [0.0, 0.0, 49.392]], "sites_fractional": [["Ga", 0.001, 0.5052, 0.5659], ["Ga", 0.1729, 0.8401, 0.5675], ["Ga", 0.9946, 0.9987, 0.5682], ["Ga", 0.1687, 0.3286, 0.57], ["Ga", 0.3281, 0.6589, 0.5693], ["Ga", 0.3345, 0.167, 0.5659], ["Ga", 0.4999, 0.4972, 0.5668], ["Ga", 0.6622, 0.8279, 0.5691], ["Ga", 0.5036, 0.0006, 0.5653], ["Ga", 0.6661, 0.3399, 0.5648], ["Ga", 0.8383, 0.6697, 0.5665], ["Ga", 0.8323, 0.17, 0.5672], ["N", 0.1699, 0.67, 0.555], ["N", 0.3383, 0.0027, 0.5541], ["N", 0.1638, 0.1625, 0.5554], ["N", 0.3317, 0.4956, 0.5552], ["N", 0.4966, 0.828, 0.5562], ["N", 0.4973, 0.3324, 0.5533], ["N", 0.6679, 0.6658, 0.5553], ["N", 0.8265, 0.9992, 0.5558], ["N", 0.6673, 0.1703, 0.5543], ["N", 0.8357, 0.5045, 0.5529], ["N", 0.0035, 0.8378, 0.5547], ["N", 0.0032, 0.3349, 0.5564], ["Ga", 0.1678, 0.6674, 0.5154], ["Ga", 0.3335, 0.0001, 0.5147], ["Ga", 0.1658, 0.1663, 0.5155], ["Ga", 0.3326, 0.4991, 0.5157], ["Ga", 0.4993, 0.8314, 0.5157], ["Ga", 0.4994, 0.3334, 0.5143], ["Ga", 0.6669, 0.6666, 0.5154], ["Ga", 0.8322, 0.9995, 0.5157], ["Ga", 0.6671, 0.1672, 0.5147], ["Ga", 0.834, 0.5012, 0.5142], ["Ga", 0.0007, 0.8342, 0.5152], ["Ga", 0.0011, 0.3335, 0.5158], ["N", 0.0, 0.5, 0.5025], ["N", 0.1667, 0.8333, 0.5025], ["N", 0.0, 0.0, 0.5025], ["N", 0.1667, 0.3333, 0.5025], ["N", 0.3333, 0.6667, 0.5025], ["N", 0.3333, 0.1667, 0.5025], ["N", 0.5, 0.5, 0.5025], ["N", 0.6667, 0.8333, 0.5025], ["N", 0.5, 0.0, 0.5025], ["N", 0.6667, 0.3333, 0.5025], ["N", 0.8333, 0.6667, 0.5025], ["N", 0.8333, 0.1667, 0.5025], ["Ga", 0.0, 0.5, 0.4629], ["Ga", 0.1667, 0.8333, 0.4629], ["Ga", 0.0, 0.0, 0.4629], ["Ga", 0.1667, 0.3333, 0.4629], ["Ga", 0.3333, 0.6667, 0.4629], ["Ga", 0.3333, 0.1667, 0.4629], ["Ga", 0.5, 0.5, 0.4629], ["Ga", 0.6667, 0.8333, 0.4629], ["Ga", 0.5, 0.0, 0.4629], ["Ga", 0.6667, 0.3333, 0.4629], ["Ga", 0.8333, 0.6667, 0.4629], ["Ga", 0.8333, 0.1667, 0.4629], ["N", 0.1667, 0.6667, 0.4499], ["N", 0.3333, 1.0, 0.4499], ["N", 0.1667, 0.1667, 0.4499], ["N", 0.3333, 0.5, 0.4499], ["N", 0.5, 0.8333, 0.4499], ["N", 0.5, 0.3333, 0.4499], ["N", 0.6667, 0.6667, 0.4499], ["N", 0.8333, 1.0, 0.4499], ["N", 0.6667, 0.1667, 0.4499], ["N", 0.8333, 0.5, 0.4499], ["N", 0.0, 0.8333, 0.4499], ["N", 1.0, 0.3333, 0.4499], ["Ga", 0.1667, 0.6667, 0.4103], ["Ga", 0.3333, 1.0, 0.4103], ["Ga", 0.1667, 0.1667, 0.4103], ["Ga", 0.3333, 0.5, 0.4103], ["Ga", 0.5, 0.8333, 0.4103], ["Ga", 0.5, 0.3333, 0.4103], ["Ga", 0.6667, 0.6667, 0.4103], ["Ga", 0.8333, 1.0, 0.4103], ["Ga", 0.6667, 0.1667, 0.4103], ["Ga", 0.8333, 0.5, 0.4103], ["Ga", 0.0, 0.8333, 0.4103], ["Ga", 1.0, 0.3333, 0.4103], ["N", 0.0, 0.5, 0.3973], ["N", 0.1667, 0.8333, 0.3973], ["N", 0.0, 0.0, 0.3973], ["N", 0.1667, 0.3333, 0.3973], ["N", 0.3333, 0.6667, 0.3973], ["N", 0.3333, 0.1667, 0.3973], ["N", 0.5, 0.5, 0.3973], ["N", 0.6667, 0.8333, 0.3973], ["N", 0.5, 0.0, 0.3973], ["N", 0.6667, 0.3333, 0.3973], ["N", 0.8333, 0.6667, 0.3973], ["N", 0.8333, 0.1667, 0.3973], ["Ga", 0.0, 0.5, 0.3577], ["Ga", 0.1667, 0.8333, 0.3577], ["Ga", 0.0, 0.0, 0.3577], ["Ga", 0.1667, 0.3333, 0.3577], ["Ga", 0.3333, 0.6667, 0.3577], ["Ga", 0.3333, 0.1667, 0.3577], ["Ga", 0.5, 0.5, 0.3577], ["Ga", 0.6667, 0.8333, 0.3577], ["Ga", 0.5, 0.0, 0.3577], ["Ga", 0.6667, 0.3333, 0.3577], ["Ga", 0.8333, 0.6667, 0.3577], ["Ga", 0.8333, 0.1667, 0.3577], ["N", 0.1667, 0.6667, 0.3448], ["N", 0.3333, 1.0, 0.3448], ["N", 0.1667, 0.1667, 0.3448], ["N", 0.3333, 0.5, 0.3448], ["N", 0.5, 0.8333, 0.3448], ["N", 0.5, 0.3333, 0.3448], ["N", 0.6667, 0.6667, 0.3448], ["N", 0.8333, 1.0, 0.3448], ["N", 0.6667, 0.1667, 0.3448], ["N", 0.8333, 0.5, 0.3448], ["N", 0.0, 0.8333, 0.3448], ["N", 1.0, 0.3333, 0.3448], ["H", 0.3333, 1.0, 0.3241], ["H", 0.1667, 0.1667, 0.3241], ["H", 0.3333, 0.5, 0.3241], ["H", 0.5, 0.8333, 0.3241], ["H", 0.6667, 0.6667, 0.3241], ["H", 0.6667, 0.1667, 0.3241], ["H", 0.8333, 0.5, 0.3241], ["H", 0.0, 0.8333, 0.3241], ["H", 1.0, 0.3333, 0.3241], ["Ga", 0.0039, 0.4998, 0.0012], ["Ga", 0.1649, 0.8352, 0.0001], ["Ga", 0.9985, 0.0001, 0.0001], ["Ga", 0.1706, 0.3325, 0.003], ["Ga", 0.3365, 0.6669, 0.0027], ["Ga", 0.3356, 0.1663, 0.999], ["Ga", 0.5063, 0.5077, 0.9969], ["Ga", 0.673, 0.8374, 0.0015], ["Ga", 0.498, 0.9977, 0.9988], ["Ga", 0.6762, 0.3381, 0.9989], ["Ga", 0.8387, 0.6674, 0.0043], ["Ga", 0.8363, 0.1703, 0.0014], ["N", 0.1684, 0.6695, 0.0124], ["N", 0.3344, 0.0006, 0.0124], ["N", 0.169, 0.1643, 0.0129], ["N", 0.3386, 0.4999, 0.0137], ["N", 0.5035, 0.8357, 0.0129], ["N", 0.5048, 0.337, 0.0097], ["N", 0.6704, 0.6693, 0.0134], ["N", 0.836, 0.0044, 0.0136], ["N", 0.6651, 0.166, 0.0117], ["N", 0.8383, 0.4986, 0.0146], ["N", 0.0038, 0.8393, 0.0143], ["N", 0.0032, 0.3338, 0.0141], ["Ga", 0.1664, 0.6672, 0.0528], ["Ga", 0.3336, 0.0003, 0.0523], ["Ga", 0.167, 0.1656, 0.0527], ["Ga", 0.3349, 0.4998, 0.053], ["Ga", 0.5008, 0.8345, 0.0528], ["Ga", 0.5008, 0.3344, 0.0513], ["Ga", 0.6661, 0.6664, 0.0529], ["Ga", 0.8341, 0.0006, 0.0531], ["Ga", 0.6659, 0.1665, 0.0521], ["Ga", 0.8337, 0.4989, 0.0535], ["Ga", 0.0013, 0.835, 0.0534], ["Ga", 0.0003, 0.3334, 0.0534], ["N", 0.0, 0.5, 0.0655], ["N", 0.1667, 0.8333, 0.0655], ["N", 0.0, 0.0, 0.0655], ["N", 0.1667, 0.3333, 0.0655], ["N", 0.3333, 0.6667, 0.0655], ["N", 0.3333, 0.1667, 0.0655], ["N", 0.5, 0.5, 0.0655], ["N", 0.6667, 0.8333, 0.0655], ["N", 0.5, 0.0, 0.0655], ["N", 0.6667, 0.3333, 0.0655], ["N", 0.8333, 0.6667, 0.0655], ["N", 0.8333, 0.1667, 0.0655], ["Ga", 0.0, 0.5, 0.1052], ["Ga", 0.1667, 0.8333, 0.1052], ["Ga", 0.0, 0.0, 0.1052], ["Ga", 0.1667, 0.3333, 0.1052], ["Ga", 0.3333, 0.6667, 0.1052], ["Ga", 0.3333, 0.1667, 0.1052], ["Ga", 0.5, 0.5, 0.1052], ["Ga", 0.6667, 0.8333, 0.1052], ["Ga", 0.5, 0.0, 0.1052], ["Ga", 0.6667, 0.3333, 0.1052], ["Ga", 0.8333, 0.6667, 0.1052], ["Ga", 0.8333, 0.1667, 0.1052], ["N", 0.1667, 0.6667, 0.1181], ["N", 0.3333, 1.0, 0.1181], ["N", 0.1667, 0.1667, 0.1181], ["N", 0.3333, 0.5, 0.1181], ["N", 0.5, 0.8333, 0.1181], ["N", 0.5, 0.3333, 0.1181], ["N", 0.6667, 0.6667, 0.1181], ["N", 0.8333, 1.0, 0.1181], ["N", 0.6667, 0.1667, 0.1181], ["N", 0.8333, 0.5, 0.1181], ["N", 0.0, 0.8333, 0.1181], ["N", 1.0, 0.3333, 0.1181], ["Ga", 0.1667, 0.6667, 0.1577], ["Ga", 0.3333, 1.0, 0.1577], ["Ga", 0.1667, 0.1667, 0.1577], ["Ga", 0.3333, 0.5, 0.1577], ["Ga", 0.5, 0.8333, 0.1577], ["Ga", 0.5, 0.3333, 0.1577], ["Ga", 0.6667, 0.6667, 0.1577], ["Ga", 0.8333, 1.0, 0.1577], ["Ga", 0.6667, 0.1667, 0.1577], ["Ga", 0.8333, 0.5, 0.1577], ["Ga", 0.0, 0.8333, 0.1577], ["Ga", 1.0, 0.3333, 0.1577], ["N", 0.0, 0.5, 0.1707], ["N", 0.1667, 0.8333, 0.1707], ["N", 0.0, 0.0, 0.1707], ["N", 0.1667, 0.3333, 0.1707], ["N", 0.3333, 0.6667, 0.1707], ["N", 0.3333, 0.1667, 0.1707], ["N", 0.5, 0.5, 0.1707], ["N", 0.6667, 0.8333, 0.1707], ["N", 0.5, 0.0, 0.1707], ["N", 0.6667, 0.3333, 0.1707], ["N", 0.8333, 0.6667, 0.1707], ["N", 0.8333, 0.1667, 0.1707], ["Ga", 0.0, 0.5, 0.2103], ["Ga", 0.1667, 0.8333, 0.2103], ["Ga", 0.0, 0.0, 0.2103], ["Ga", 0.1667, 0.3333, 0.2103], ["Ga", 0.3333, 0.6667, 0.2103], ["Ga", 0.3333, 0.1667, 0.2103], ["Ga", 0.5, 0.5, 0.2103], ["Ga", 0.6667, 0.8333, 0.2103], ["Ga", 0.5, 0.0, 0.2103], ["Ga", 0.6667, 0.3333, 0.2103], ["Ga", 0.8333, 0.6667, 0.2103], ["Ga", 0.8333, 0.1667, 0.2103], ["N", 0.1667, 0.6667, 0.2233], ["N", 0.3333, 1.0, 0.2233], ["N", 0.1667, 0.1667, 0.2233], ["N", 0.3333, 0.5, 0.2233], ["N", 0.5, 0.8333, 0.2233], ["N", 0.5, 0.3333, 0.2233], ["N", 0.6667, 0.6667, 0.2233], ["N", 0.8333, 1.0, 0.2233], ["N", 0.6667, 0.1667, 0.2233], ["N", 0.8333, 0.5, 0.2233], ["N", 0.0, 0.8333, 0.2233], ["N", 1.0, 0.3333, 0.2233], ["H", 0.3333, 1.0, 0.2439], ["H", 0.1667, 0.1667, 0.2439], ["H", 0.3333, 0.5, 0.2439], ["H", 0.5, 0.8333, 0.2439], ["H", 0.6667, 0.6667, 0.2439], ["H", 0.6667, 0.1667, 0.2439], ["H", 0.8333, 0.5, 0.2439], ["H", 0.0, 0.8333, 0.2439], ["H", 1.0, 0.3333, 0.2439], ["Ge", 0.2309, 0.7882, 0.777], ["Ge", 0.0299, 0.5442, 0.8044], ["Al", 0.5159, 0.6984, 0.9501], ["O", 0.0931, 0.3282, 0.8676], ["Ge", 0.3621, 0.3272, 0.627], ["O", 0.2181, 0.16, 0.6477], ["O", 0.3979, 0.1963, 0.6921], ["O", 0.6373, 0.2583, 0.6952], ["O", 0.6226, 0.2456, 0.7856], ["O", 0.453, 0.9795, 0.9614], ["N", 0.1687, 0.21, 0.9124], ["O", 0.1606, 0.9323, 0.6865], ["O", 0.3461, 0.2163, 0.7795], ["Al", 0.1645, 0.1729, 0.9492], ["Al", 0.2857, 0.5075, 0.7842], ["Al", 0.962, 0.3309, 0.8492], ["Ge", 0.9939, 0.8158, 0.6741], ["O", 0.8985, 0.2237, 0.8201], ["O", 0.4071, 0.045, 0.651], ["O", 0.8687, 0.7197, 0.6983], ["Ge", 0.6375, 0.9319, 0.783], ["O", 0.6413, 0.6577, 0.735], ["Ge", 0.176, 0.3398, 0.7333], ["N", 0.6323, 0.0336, 0.812], ["Ge", 0.9547, 0.9403, 0.8372], ["O", 0.6742, 0.8569, 0.963], ["O", 0.2511, 0.7944, 0.7423], ["O", 0.3504, 0.163, 0.6042], ["Al", 0.4283, 0.9071, 0.7335], ["O", 0.0439, 0.709, 0.6544], ["O", 0.3005, 0.1399, 0.9604], ["O", 0.1837, 0.3297, 0.9646], ["O", 0.4944, 0.8572, 0.761], ["O", 0.2152, 0.3528, 0.8037], ["Al", 0.8188, 0.5554, 0.9406], ["Ge", 0.9888, 0.8363, 0.9466], ["Ge", 0.3372, 0.0018, 0.6189], ["O", 0.6825, 0.2303, 0.6433], ["O", 0.3268, 0.9526, 0.7916], ["O", 0.6735, 0.6468, 0.6404], ["O", 0.5349, 0.5587, 0.9609], ["O", 0.8681, 0.7158, 0.9228], ["Al", 0.2955, 0.991, 0.9426], ["O", 0.8466, 0.1761, 0.9629], ["O", 0.5044, 0.009, 0.6046], ["O", 0.8662, 0.4562, 0.9203], ["O", 0.9542, 0.993, 0.6054], ["O", 0.1533, 0.8512, 0.9618], ["Ge", 0.6586, 0.0817, 0.6265], ["N", 0.3599, 0.4732, 0.6467], ["O", 0.4563, 0.7478, 0.6519], ["O", 0.4556, 0.0827, 0.7417], ["O", 0.8952, 0.7668, 0.8272], ["Al", 0.8162, 0.8153, 0.6229], ["Ge", 0.5074, 0.6424, 0.6331], ["O", 0.0754, 0.47, 0.646], ["N", 0.9733, 0.933, 0.781], ["O", 0.8749, 0.4053, 0.7886], ["O", 0.1219, 0.9517, 0.9202], ["O", 0.9388, 0.8941, 0.6504], ["O", 0.5733, 0.3693, 0.7455], ["O", 0.0904, 0.1251, 0.6988], ["O", 0.8013, 0.1823, 0.8667], ["O", 0.8082, 0.198, 0.6052], ["Ge", 0.9956, 0.2053, 0.6862], ["O", 0.7608, 0.5957, 0.7784], ["N", 0.186, 0.851, 0.6061], ["O", 0.0342, 0.4692, 0.9633], ["O", 0.8205, 0.4891, 0.6434], ["Ge", 0.5028, 0.939, 0.9282], ["Ge", 0.0579, 0.0376, 0.8985], ["Ge", 0.2223, 0.1098, 0.6823], ["Ge", 0.7602, 0.7797, 0.7131], ["O", 0.6556, 0.8009, 0.607], ["O", 0.8813, 0.0068, 0.9089], ["Al", 0.4426, 0.1146, 0.7777], ["O", 0.7908, 0.3408, 0.7409], ["Ge", 0.8117, 0.3141, 0.7079], ["O", 0.1047, 0.3626, 0.7038], ["O", 0.9309, 0.4712, 0.6945], ["O", 0.4946, 0.917, 0.7009], ["N", 0.9838, 0.9997, 0.9603], ["Al", 0.513, 0.2309, 0.7207], ["O", 0.6706, 0.795, 0.7895], ["O", 0.5064, 0.4752, 0.6043], ["N", 0.7898, 0.0878, 0.7674], ["O", 0.9782, 0.1837, 0.652], ["O", 0.7442, 0.3774, 0.9629], ["O", 0.9806, 0.5241, 0.603], ["O", 0.8141, 0.9545, 0.8481], ["Al", 0.8198, 0.3677, 0.6188], ["O", 0.3424, 0.6445, 0.9653], ["O", 0.3211, 0.6167, 0.6064], ["Al", 0.0227, 0.6956, 0.6176], ["Ge", 0.7694, 0.2001, 0.7924], ["O", 0.0127, 0.4988, 0.8379], ["Al", 0.7619, 0.0684, 0.8375], ["O", 0.3848, 0.9792, 0.9137], ["Al", 0.4286, 0.3725, 0.7581], ["O", 0.2184, 0.4972, 0.9173], ["Al", 0.9128, 0.0295, 0.7579], ["N", 0.0489, 0.7, 0.7888], ["Al", 0.2008, 0.4919, 0.9518], ["Al", 0.6325, 0.6531, 0.7698], ["O", 0.9445, 0.2737, 0.916], ["Al", 0.8168, 0.1218, 0.8981], ["O", 0.4918, 0.7797, 0.922], ["Al", 0.7328, 0.4097, 0.7662], ["O", 0.891, 0.6708, 0.969], ["O", 0.0877, 0.1857, 0.7575], ["O", 0.4555, 0.5205, 0.7767], ["O", 0.3285, 0.3348, 0.7295], ["O", 0.0698, 0.9973, 0.8651], ["Ge", 0.9198, 0.7536, 0.7921], ["O", 0.225, 0.6246, 0.7957], ["O", 0.6864, 0.0522, 0.9229], ["Ge", 0.1745, 0.1924, 0.7905], ["N", 0.1768, 0.3028, 0.6088], ["Ge", 0.8765, 0.3423, 0.9442], ["Ge", 0.5691, 0.8676, 0.6759], ["Ge", 0.1246, 0.3387, 0.9017], ["Al", 0.0586, 0.1287, 0.6289], ["Al", 0.5341, 0.2139, 0.6637], ["O", 0.1995, 0.4746, 0.7536], ["O", 0.8641, 0.9376, 0.7283], ["O", 0.6892, 0.383, 0.6008], ["Al", 0.8189, 0.0074, 0.9463], ["O", 0.8342, 0.1706, 0.6999], ["N", 0.0466, 0.0243, 0.8045], ["O", 0.6868, 0.9897, 0.6511], ["O", 0.8705, 0.7023, 0.6049], ["Ge", 0.2121, 0.4688, 0.6284], ["Al", 0.6643, 0.4867, 0.6272], ["O", 0.5176, 0.3434, 0.6451], ["O", 0.6714, 0.7984, 0.686], ["Al", 0.9741, 0.5291, 0.6627]]}, "structure_after_r2scan": {"lattice_angstrom": [[9.567, 5.524, 0.0], [-9.567, 5.524, 0.0], [0.0, 0.0, 49.392]], "sites_fractional": [["Ga", 0.0006, 0.5041, 0.5671], ["Ga", 0.1706, 0.8397, 0.5681], ["Ga", 0.9932, 0.9973, 0.5689], ["Ga", 0.1668, 0.3291, 0.5703], ["Ga", 0.3244, 0.658, 0.5693], ["Ga", 0.3326, 0.1663, 0.5667], ["Ga", 0.4999, 0.4965, 0.5676], ["Ga", 0.6605, 0.8278, 0.5701], ["Ga", 0.4995, 0.9999, 0.567], ["Ga", 0.6644, 0.3362, 0.5654], ["Ga", 0.8365, 0.667, 0.567], ["Ga", 0.8341, 0.1732, 0.5685], ["N", 0.1671, 0.6701, 0.5548], ["N", 0.335, 0.0025, 0.5539], ["N", 0.162, 0.1621, 0.5556], ["N", 0.3323, 0.4955, 0.5555], ["N", 0.495, 0.8275, 0.5566], ["N", 0.4963, 0.3313, 0.5536], ["N", 0.6672, 0.6656, 0.5556], ["N", 0.826, 0.9994, 0.5563], ["N", 0.6661, 0.1679, 0.5545], ["N", 0.8342, 0.5023, 0.5533], ["N", 0.0006, 0.8364, 0.5548], ["N", 0.0048, 0.337, 0.5556], ["Ga", 0.1671, 0.6673, 0.5157], ["Ga", 0.3334, 0.0002, 0.5151], ["Ga", 0.1656, 0.1662, 0.516], ["Ga", 0.3327, 0.499, 0.5161], ["Ga", 0.4992, 0.8317, 0.5163], ["Ga", 0.4993, 0.3331, 0.5148], ["Ga", 0.6669, 0.6666, 0.5159], ["Ga", 0.832, 0.9998, 0.5163], ["Ga", 0.6669, 0.1667, 0.5154], ["Ga", 0.8341, 0.5009, 0.5147], ["Ga", 0.0005, 0.8342, 0.5156], ["Ga", 0.0014, 0.3341, 0.516], ["N", 0.0, 0.5, 0.5025], ["N", 0.1667, 0.8333, 0.5025], ["N", 0.0, 0.0, 0.5025], ["N", 0.1667, 0.3333, 0.5025], ["N", 0.3333, 0.6667, 0.5025], ["N", 0.3333, 0.1667, 0.5025], ["N", 0.5, 0.5, 0.5025], ["N", 0.6667, 0.8333, 0.5025], ["N", 0.5, 0.0, 0.5025], ["N", 0.6667, 0.3333, 0.5025], ["N", 0.8333, 0.6667, 0.5025], ["N", 0.8333, 0.1667, 0.5025], ["Ga", 0.0, 0.5, 0.4629], ["Ga", 0.1667, 0.8333, 0.4629], ["Ga", 0.0, 0.0, 0.4629], ["Ga", 0.1667, 0.3333, 0.4629], ["Ga", 0.3333, 0.6667, 0.4629], ["Ga", 0.3333, 0.1667, 0.4629], ["Ga", 0.5, 0.5, 0.4629], ["Ga", 0.6667, 0.8333, 0.4629], ["Ga", 0.5, 0.0, 0.4629], ["Ga", 0.6667, 0.3333, 0.4629], ["Ga", 0.8333, 0.6667, 0.4629], ["Ga", 0.8333, 0.1667, 0.4629], ["N", 0.1667, 0.6667, 0.4499], ["N", 0.3333, 1.0, 0.4499], ["N", 0.1667, 0.1667, 0.4499], ["N", 0.3333, 0.5, 0.4499], ["N", 0.5, 0.8333, 0.4499], ["N", 0.5, 0.3333, 0.4499], ["N", 0.6667, 0.6667, 0.4499], ["N", 0.8333, 1.0, 0.4499], ["N", 0.6667, 0.1667, 0.4499], ["N", 0.8333, 0.5, 0.4499], ["N", 0.0, 0.8333, 0.4499], ["N", 1.0, 0.3333, 0.4499], ["Ga", 0.1667, 0.6667, 0.4103], ["Ga", 0.3333, 1.0, 0.4103], ["Ga", 0.1667, 0.1667, 0.4103], ["Ga", 0.3333, 0.5, 0.4103], ["Ga", 0.5, 0.8333, 0.4103], ["Ga", 0.5, 0.3333, 0.4103], ["Ga", 0.6667, 0.6667, 0.4103], ["Ga", 0.8333, 1.0, 0.4103], ["Ga", 0.6667, 0.1667, 0.4103], ["Ga", 0.8333, 0.5, 0.4103], ["Ga", 0.0, 0.8333, 0.4103], ["Ga", 1.0, 0.3333, 0.4103], ["N", 0.0, 0.5, 0.3973], ["N", 0.1667, 0.8333, 0.3973], ["N", 0.0, 0.0, 0.3973], ["N", 0.1667, 0.3333, 0.3973], ["N", 0.3333, 0.6667, 0.3973], ["N", 0.3333, 0.1667, 0.3973], ["N", 0.5, 0.5, 0.3973], ["N", 0.6667, 0.8333, 0.3973], ["N", 0.5, 0.0, 0.3973], ["N", 0.6667, 0.3333, 0.3973], ["N", 0.8333, 0.6667, 0.3973], ["N", 0.8333, 0.1667, 0.3973], ["Ga", 0.0, 0.5, 0.3577], ["Ga", 0.1667, 0.8333, 0.3577], ["Ga", 0.0, 0.0, 0.3577], ["Ga", 0.1667, 0.3333, 0.3577], ["Ga", 0.3333, 0.6667, 0.3577], ["Ga", 0.3333, 0.1667, 0.3577], ["Ga", 0.5, 0.5, 0.3577], ["Ga", 0.6667, 0.8333, 0.3577], ["Ga", 0.5, 0.0, 0.3577], ["Ga", 0.6667, 0.3333, 0.3577], ["Ga", 0.8333, 0.6667, 0.3577], ["Ga", 0.8333, 0.1667, 0.3577], ["N", 0.1667, 0.6667, 0.3448], ["N", 0.3333, 1.0, 0.3448], ["N", 0.1667, 0.1667, 0.3448], ["N", 0.3333, 0.5, 0.3448], ["N", 0.5, 0.8333, 0.3448], ["N", 0.5, 0.3333, 0.3448], ["N", 0.6667, 0.6667, 0.3448], ["N", 0.8333, 1.0, 0.3448], ["N", 0.6667, 0.1667, 0.3448], ["N", 0.8333, 0.5, 0.3448], ["N", 0.0, 0.8333, 0.3448], ["N", 1.0, 0.3333, 0.3448], ["H", 0.3333, 1.0, 0.3241], ["H", 0.1667, 0.1667, 0.3241], ["H", 0.3333, 0.5, 0.3241], ["H", 0.5, 0.8333, 0.3241], ["H", 0.6667, 0.6667, 0.3241], ["H", 0.6667, 0.1667, 0.3241], ["H", 0.8333, 0.5, 0.3241], ["H", 0.0, 0.8333, 0.3241], ["H", 1.0, 0.3333, 0.3241], ["Ga", 0.0022, 0.498, 0.001], ["Ga", 0.1637, 0.8338, 0.9999], ["Ga", 0.9965, 0.9981, 0.0002], ["Ga", 0.1693, 0.3311, 0.0028], ["Ga", 0.3345, 0.665, 0.0025], ["Ga", 0.3336, 0.1646, 0.9988], ["Ga", 0.505, 0.5068, 0.9969], ["Ga", 0.6713, 0.8359, 0.0014], ["Ga", 0.4964, 0.9962, 0.9988], ["Ga", 0.6739, 0.3363, 0.9986], ["Ga", 0.8375, 0.6654, 0.0041], ["Ga", 0.8348, 0.1688, 0.0014], ["N", 0.1669, 0.668, 0.0123], ["N", 0.333, 0.9995, 0.0124], ["N", 0.1676, 0.1631, 0.0129], ["N", 0.3371, 0.4984, 0.0138], ["N", 0.5016, 0.8338, 0.0129], ["N", 0.5029, 0.3356, 0.0096], ["N", 0.6698, 0.6683, 0.0133], ["N", 0.8341, 0.0028, 0.0137], ["N", 0.6637, 0.1646, 0.0117], ["N", 0.837, 0.4967, 0.0144], ["N", 0.0026, 0.8373, 0.0143], ["N", 0.0021, 0.3326, 0.0141], ["Ga", 0.1662, 0.6671, 0.0527], ["Ga", 0.3334, 0.0002, 0.0523], ["Ga", 0.1669, 0.1655, 0.0527], ["Ga", 0.3347, 0.4996, 0.053], ["Ga", 0.5006, 0.8343, 0.0528], ["Ga", 0.5005, 0.3342, 0.0513], ["Ga", 0.6661, 0.6664, 0.0529], ["Ga", 0.8338, 0.0004, 0.0531], ["Ga", 0.6656, 0.1664, 0.0521], ["Ga", 0.8336, 0.4987, 0.0535], ["Ga", 0.001, 0.8347, 0.0533], ["Ga", 0.0001, 0.3333, 0.0534], ["N", 0.0, 0.5, 0.0655], ["N", 0.1667, 0.8333, 0.0655], ["N", 0.0, 0.0, 0.0655], ["N", 0.1667, 0.3333, 0.0655], ["N", 0.3333, 0.6667, 0.0655], ["N", 0.3333, 0.1667, 0.0655], ["N", 0.5, 0.5, 0.0655], ["N", 0.6667, 0.8333, 0.0655], ["N", 0.5, 0.0, 0.0655], ["N", 0.6667, 0.3333, 0.0655], ["N", 0.8333, 0.6667, 0.0655], ["N", 0.8333, 0.1667, 0.0655], ["Ga", 0.0, 0.5, 0.1052], ["Ga", 0.1667, 0.8333, 0.1052], ["Ga", 0.0, 0.0, 0.1052], ["Ga", 0.1667, 0.3333, 0.1052], ["Ga", 0.3333, 0.6667, 0.1052], ["Ga", 0.3333, 0.1667, 0.1052], ["Ga", 0.5, 0.5, 0.1052], ["Ga", 0.6667, 0.8333, 0.1052], ["Ga", 0.5, 0.0, 0.1052], ["Ga", 0.6667, 0.3333, 0.1052], ["Ga", 0.8333, 0.6667, 0.1052], ["Ga", 0.8333, 0.1667, 0.1052], ["N", 0.1667, 0.6667, 0.1181], ["N", 0.3333, 1.0, 0.1181], ["N", 0.1667, 0.1667, 0.1181], ["N", 0.3333, 0.5, 0.1181], ["N", 0.5, 0.8333, 0.1181], ["N", 0.5, 0.3333, 0.1181], ["N", 0.6667, 0.6667, 0.1181], ["N", 0.8333, 1.0, 0.1181], ["N", 0.6667, 0.1667, 0.1181], ["N", 0.8333, 0.5, 0.1181], ["N", 0.0, 0.8333, 0.1181], ["N", 1.0, 0.3333, 0.1181], ["Ga", 0.1667, 0.6667, 0.1577], ["Ga", 0.3333, 1.0, 0.1577], ["Ga", 0.1667, 0.1667, 0.1577], ["Ga", 0.3333, 0.5, 0.1577], ["Ga", 0.5, 0.8333, 0.1577], ["Ga", 0.5, 0.3333, 0.1577], ["Ga", 0.6667, 0.6667, 0.1577], ["Ga", 0.8333, 1.0, 0.1577], ["Ga", 0.6667, 0.1667, 0.1577], ["Ga", 0.8333, 0.5, 0.1577], ["Ga", 0.0, 0.8333, 0.1577], ["Ga", 1.0, 0.3333, 0.1577], ["N", 0.0, 0.5, 0.1707], ["N", 0.1667, 0.8333, 0.1707], ["N", 0.0, 0.0, 0.1707], ["N", 0.1667, 0.3333, 0.1707], ["N", 0.3333, 0.6667, 0.1707], ["N", 0.3333, 0.1667, 0.1707], ["N", 0.5, 0.5, 0.1707], ["N", 0.6667, 0.8333, 0.1707], ["N", 0.5, 0.0, 0.1707], ["N", 0.6667, 0.3333, 0.1707], ["N", 0.8333, 0.6667, 0.1707], ["N", 0.8333, 0.1667, 0.1707], ["Ga", 0.0, 0.5, 0.2103], ["Ga", 0.1667, 0.8333, 0.2103], ["Ga", 0.0, 0.0, 0.2103], ["Ga", 0.1667, 0.3333, 0.2103], ["Ga", 0.3333, 0.6667, 0.2103], ["Ga", 0.3333, 0.1667, 0.2103], ["Ga", 0.5, 0.5, 0.2103], ["Ga", 0.6667, 0.8333, 0.2103], ["Ga", 0.5, 0.0, 0.2103], ["Ga", 0.6667, 0.3333, 0.2103], ["Ga", 0.8333, 0.6667, 0.2103], ["Ga", 0.8333, 0.1667, 0.2103], ["N", 0.1667, 0.6667, 0.2233], ["N", 0.3333, 1.0, 0.2233], ["N", 0.1667, 0.1667, 0.2233], ["N", 0.3333, 0.5, 0.2233], ["N", 0.5, 0.8333, 0.2233], ["N", 0.5, 0.3333, 0.2233], ["N", 0.6667, 0.6667, 0.2233], ["N", 0.8333, 1.0, 0.2233], ["N", 0.6667, 0.1667, 0.2233], ["N", 0.8333, 0.5, 0.2233], ["N", 0.0, 0.8333, 0.2233], ["N", 1.0, 0.3333, 0.2233], ["H", 0.3333, 1.0, 0.2439], ["H", 0.1667, 0.1667, 0.2439], ["H", 0.3333, 0.5, 0.2439], ["H", 0.5, 0.8333, 0.2439], ["H", 0.6667, 0.6667, 0.2439], ["H", 0.6667, 0.1667, 0.2439], ["H", 0.8333, 0.5, 0.2439], ["H", 0.0, 0.8333, 0.2439], ["H", 1.0, 0.3333, 0.2439], ["Ge", 0.2075, 0.7714, 0.7794], ["Ge", 0.0069, 0.5252, 0.8057], ["Al", 0.5116, 0.6968, 0.9499], ["O", 0.0734, 0.3095, 0.8678], ["Ge", 0.3584, 0.3225, 0.6272], ["O", 0.2068, 0.1622, 0.6487], ["O", 0.3818, 0.186, 0.6939], ["O", 0.6244, 0.2393, 0.6958], ["O", 0.6, 0.2242, 0.7866], ["O", 0.4483, 0.9751, 0.9617], ["N", 0.1612, 0.2043, 0.9123], ["O", 0.1461, 0.9224, 0.6876], ["O", 0.3205, 0.1967, 0.7798], ["Al", 0.1585, 0.1689, 0.9489], ["Al", 0.2617, 0.4881, 0.7847], ["Al", 0.9424, 0.3135, 0.8491], ["Ge", 0.9804, 0.8048, 0.6752], ["O", 0.878, 0.2042, 0.8208], ["O", 0.3887, 0.0426, 0.6521], ["O", 0.8562, 0.7061, 0.6996], ["Ge", 0.6113, 0.9094, 0.785], ["O", 0.6348, 0.6371, 0.7385], ["Ge", 0.1559, 0.3271, 0.7327], ["N", 0.6102, 0.0146, 0.8138], ["Ge", 0.9356, 0.9281, 0.8376], ["O", 0.6697, 0.8548, 0.9631], ["O", 0.2214, 0.775, 0.7448], ["O", 0.341, 0.1654, 0.6049], ["Al", 0.3989, 0.8818, 0.7357], ["O", 0.0306, 0.6998, 0.6551], ["O", 0.2951, 0.1369, 0.9604], ["O", 0.1796, 0.3266, 0.9645], ["O", 0.4637, 0.8335, 0.7642], ["O", 0.189, 0.3322, 0.8042], ["Al", 0.8138, 0.5534, 0.9399], ["Ge", 0.9837, 0.8339, 0.9466], ["Ge", 0.3357, 0.9997, 0.6188], ["O", 0.6818, 0.2135, 0.6421], ["O", 0.3048, 0.9372, 0.7936], ["O", 0.6767, 0.638, 0.6419], ["O", 0.5323, 0.5585, 0.961], ["O", 0.8634, 0.7146, 0.9226], ["Al", 0.2877, 0.9883, 0.942], ["O", 0.8432, 0.1732, 0.9632], ["O", 0.4884, 0.0125, 0.6039], ["O", 0.8633, 0.4554, 0.9201], ["O", 0.9541, 0.9902, 0.6063], ["O", 0.1494, 0.8489, 0.9619], ["Ge", 0.685, 0.0595, 0.6303], ["N", 0.3605, 0.4752, 0.6458], ["O", 0.4663, 0.7538, 0.6499], ["O", 0.435, 0.062, 0.7427], ["O", 0.8732, 0.7528, 0.8293], ["Al", 0.8172, 0.809, 0.6232], ["Ge", 0.5171, 0.6403, 0.6351], ["O", 0.0756, 0.4676, 0.6476], ["N", 0.9469, 0.9123, 0.7815], ["O", 0.8508, 0.3856, 0.7906], ["O", 0.1178, 0.9498, 0.9206], ["O", 0.9237, 0.8845, 0.6523], ["O", 0.5504, 0.3455, 0.7469], ["O", 0.0747, 0.1124, 0.6989], ["O", 0.7833, 0.1727, 0.8675], ["O", 0.8434, 0.226, 0.6043], ["Ge", 0.9822, 0.1946, 0.6863], ["O", 0.7369, 0.5735, 0.7821], ["N", 0.177, 0.8536, 0.6063], ["O", 0.0306, 0.4667, 0.963], ["O", 0.8114, 0.4729, 0.6444], ["Ge", 0.498, 0.9372, 0.9285], ["Ge", 0.0516, 0.0325, 0.898], ["Ge", 0.2111, 0.1004, 0.6823], ["Ge", 0.7392, 0.7547, 0.7142], ["O", 0.654, 0.7858, 0.6078], ["O", 0.8763, 0.0025, 0.9098], ["Al", 0.4184, 0.0966, 0.7781], ["O", 0.7776, 0.3355, 0.742], ["Ge", 0.8011, 0.3065, 0.7091], ["O", 0.1029, 0.3573, 0.7017], ["O", 0.9201, 0.4623, 0.6953], ["O", 0.4538, 0.8709, 0.7039], ["N", 0.9796, 0.9965, 0.9608], ["Al", 0.4955, 0.21, 0.7209], ["O", 0.6428, 0.7723, 0.7927], ["O", 0.5059, 0.471, 0.6048], ["N", 0.7635, 0.0637, 0.7689], ["O", 0.9559, 0.1697, 0.652], ["O", 0.7384, 0.3733, 0.9625], ["O", 0.979, 0.5268, 0.6037], ["O", 0.8032, 0.9492, 0.8516], ["Al", 0.8143, 0.3568, 0.6189], ["O", 0.3373, 0.6396, 0.9652], ["O", 0.2948, 0.6149, 0.6055], ["Al", 0.0228, 0.6949, 0.618], ["Ge", 0.745, 0.1797, 0.7932], ["O", 0.9894, 0.4809, 0.8395], ["Al", 0.7415, 0.0528, 0.8386], ["O", 0.382, 0.9801, 0.914], ["Al", 0.4079, 0.3547, 0.7586], ["O", 0.2129, 0.4912, 0.9169], ["Al", 0.8885, 0.0107, 0.7574], ["N", 0.0265, 0.6838, 0.7918], ["Al", 0.1957, 0.488, 0.9513], ["Al", 0.6102, 0.6326, 0.7726], ["O", 0.9372, 0.2678, 0.9163], ["Al", 0.81, 0.1148, 0.8979], ["O", 0.4836, 0.7768, 0.9222], ["Al", 0.7098, 0.3909, 0.7676], ["O", 0.8854, 0.6673, 0.9687], ["O", 0.0625, 0.168, 0.7573], ["O", 0.4317, 0.5004, 0.778], ["O", 0.3093, 0.3239, 0.7305], ["O", 0.0588, 0.987, 0.865], ["Ge", 0.8956, 0.7353, 0.7939], ["O", 0.2002, 0.6035, 0.7973], ["O", 0.6817, 0.0473, 0.9235], ["Ge", 0.1486, 0.174, 0.7898], ["N", 0.1737, 0.3043, 0.6093], ["Ge", 0.8719, 0.3398, 0.9438], ["Ge", 0.5516, 0.8473, 0.6795], ["Ge", 0.1172, 0.3326, 0.9012], ["Al", 0.0527, 0.1343, 0.6286], ["Al", 0.5371, 0.202, 0.6621], ["O", 0.1737, 0.4553, 0.7545], ["O", 0.8364, 0.9184, 0.728], ["O", 0.6866, 0.3794, 0.6012], ["Al", 0.815, 0.0057, 0.9463], ["O", 0.8374, 0.1688, 0.7058], ["N", 0.0206, 0.0092, 0.8048], ["O", 0.6788, 0.003, 0.6654], ["O", 0.8698, 0.6997, 0.6051], ["Ge", 0.2103, 0.472, 0.6283], ["Al", 0.6604, 0.476, 0.6282], ["O", 0.5129, 0.3348, 0.646], ["O", 0.6229, 0.745, 0.6897], ["Al", 0.9668, 0.5198, 0.6632]]}, "definitions": "The barrier for holes is the channel's valence edge less the insulator's, and that for electrons is the insulator's conduction edge less the channel's. By our own rule, the glass's valence edge passes over one filled level for every 20 anions, which in oxides usually puts it 0.2 to 0.7 eV under the highest, and with nitrogen can put it further. Its conduction edge passes over up to as many empty levels that are spread over fewer than ten atoms.", "run_times": ["r²SCAN and HSE06 on the channel's crystal (4 atoms): 11 s on 16 vCPUs (Intel Xeon).", "melt, quench and vibrations of the glass with PET-MAD, 6 runs (123 atoms): 3,358 to 3,711 s each on 4 vCPUs (AMD EPYC).", "r²SCAN relaxation of the glass in the DFT code, 6 runs (123 atoms): 245 to 527 s each on 16 vCPUs (AMD EPYC, Intel Xeon).", "levels of the glass in the DFT code, once with HSE06 and twice with dielectric-dependent PBE0, 6 runs (123 atoms): 474 to 824 s each on 16 vCPUs (AMD EPYC, Intel Xeon).", "melt and quench of the insulator on the channel with PET-MAD, 10 runs (304 atoms): 665 to 2,648 s each on 16 vCPUs (AMD EPYC, Intel Xeon).", "r²SCAN relaxation of the stack in the DFT code, 10 runs (394 atoms): 432 to 2,229 s each on 16 vCPUs (AMD EPYC, Intel Xeon)."]}